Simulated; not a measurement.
{"formula": "YAsO4", "space_group": "I4_1/amd", "property": "each d shell's own U and V, and the gap and moments with them", "method": {"name": "linear response for U and V, starting from the crystal as relaxed in r²SCAN", "program": "dft", "settings": {"element": "Y"}, "run_in": "PBEsol+U+V", "as_run": ["The DFT code calculated U and V by linear response in PBEsol, without spin and with no atom moved, and repeated that until they were self-consistent."], "by_quantity": ["band gap: PBEsol with its own U and V"], "in_general": "U, the repulsion within a d shell, and V, that with the ligands' p shells, come from their occupations' response to shifted levels, self-consistently in PBEsol, on the ground state's structure and magnetic order. A U belongs to its functional and orbitals, here the 2+ ions'. Gaps missed measured ones by 0.7 eV on average. A 3d oxide's valence top can be falsely O p, as in LiCoO₂. The DFT code calculates the states, their responses and each U and V. Our own scripts take means, gaps and orbitals' shares from its outputs, and the middle of any V that it gives only as a range.", "caveats": ["U and V are calculated, but the orbitals on which they act were chosen here partly for giving gaps nearer to some measured ones, perhaps including this crystal's."]}, "notes": ["The DFT code calculated U and V by linear response in PBEsol, without spin and with no atom moved, and repeated that until they were self-consistent."], "values": {"mean_U_by_linear_response_in_eV": 3.02, "mean_V_to_the_ligands_by_linear_response_in_eV": 0.88, "band_gap_by_PBEsol+U+V_in_eV": 4.1, "largest_moment_of_an_atom_by_PBEsol+U+V_in_μB": 0, "d_share_of_the_valence-band_top_by_PBEsol+U+V_in_%": 0}, "structure": {"origin_choice": 2, "cell": {"a": 7.067, "c": 6.297}, "sites": [["Y", "4a", 0, 0.75, 0.125], ["As", "4b", 0, 0.25, 0.375], ["O", "16h", 0, 0.0686, 0.2008]], "relaxed_in": "r²SCAN", "starting_structure": "a calculated one from the Materials Project"}, "notes_on_the_results": {"notes": ["U: Y 3.02 eV. V: Y–O 1.04 eV at 2.30 Å and 0.72 eV at 2.42 Å.", "Raising the d levels of one Y atom drives electrons out of its shell at 0.163 per eV with the potential held, and at 0.116 once the other electrons have responded. U is roughly the difference of those two rates' reciprocals.", "Occupations of the natural d orbitals, out of 1: Y, 1.16 electrons, 0.15, 0.12 × 3, 0.08 of each spin.", "Band gap: U and V give 4.10 eV, the same U alone gives 4.10 eV, and plain PBEsol gives 4.10 eV.", "Within 0.3 eV of the k-mesh's band edges, the valence band is 98% O p, and the conduction band 17% O p, 4% Y d and 78% other orbitals. Here d is counted on the 2+ ions' orbitals, and the other orbitals are all the rest, such as s bands and the other cations' empty shells."]}, "run_times": {"this_calculation": ["PBEsol+U+V self-consistent Hubbard parameters by DFPT with ground states and bands (12 atoms, 2×2×2 k-mesh, 4-point q-mesh): 69 s on 4 vCPUs (AMD EPYC)."]}}